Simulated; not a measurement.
{"formula": "Ba4Sc3O10", "space_group": "I4/mmm", "property": "surface energy and work function", "of": {"face": "(1 0 1)", "terminations": ["ScO, with O at 0.29 Å, ScO at 0.58 Å, O at 0.87 Å and Ba at 1.24 Å beneath it as cut", "O, with ScO at 0.29 Å, O at 0.58 Å and Ba at 0.95 Å beneath it as cut"]}, "method": {"name": "r²SCAN on a slab", "program": "dft", "known_error": "In our r²SCAN tests on four faces of Fe and Ni, work functions were 0.25 to 1.0 eV too low, and Fe's mean surface energy matched measurement; other magnets' are untested."}, "notes": ["The slab was started in the crystal's magnetic order, and no other was tried at the face.", "The surface stress is rough: in our test on one face of a metal, it went from 0.8 to 1.9 N/m with the mesh and the thickness.", "The moments are sizes, for each element's outermost atoms, however deep those lie. Each is within a sphere whose radius is about 0.4 of its atom's shortest bond, so a change in that bond at the face changes the value by that alone.", "The cut breaks 22.1 Ba–O (2.80 to 2.97 Å) and 6.3 Sc–O (2.09 Å) bonds per nm², for the two new faces together.", "The slab's two sides differ, so its energy and stress are their means, and any pair of numbers is in the order of the terminations.", "The slab is bare and stoichiometric. A learned potential (PET-OMat) chose its cut and starting positions, from which r²SCAN relaxed it, with its middle held. A reconstruction may have been missed, and no other thickness was tried.", "The remaining notes are on the crystal's structure and ground state.", "r²SCAN can give a metal moments that are too large, or that the real one lacks, and can choose the wrong order."], "caution": "The crystal's structure or ground state is in some doubt; see the notes after the results.", "values": {"mean_surface_energy_J_per_m2": 0.86, "work_function_eV": [4.83, 4.58], "mean_tensile_surface_stress_averaged_over_directions_N_per_m": 0.8, "outer_atoms_move_out_from_slab_middle_A": [{"Sc": -0.14, "O": 0.03}, {"O": -0.47}], "moment_within_spheres_of_topmost_atoms_μB": [{"O": 0.11}, {"O": 0.79}], "their_moment_within_spheres_in_the_crystal_μB": [{"O": 0.31}, {"O": 0.34}]}, "structure": {"cell": {"a": 4.181, "c": 29.993}, "sites": [["Ba", "4e", 0, 0, 0.2984], ["Ba", "4e", 0, 0, 0.4311], ["Sc", "2a", 0, 0, 0], ["Sc", "4e", 0, 0, 0.1392], ["O", "4c", 0, 0.5, 0], ["O", "4e", 0, 0, 0.0698], ["O", "4e", 0, 0, 0.2098], ["O", "8g", 0, 0.5, 0.1392]], "relaxed_in": "r²SCAN", "starting_structure": "a calculated one from the Alexandria database", "slab": {"atoms": 51, "thickness_A": 12.4, "surface_cell": {"a": 4.18, "b": 15.29, "gamma": 97.9}}}, "ground_state": {"method": "r²SCAN", "program": "dft", "energy_above_hull_meV_per_atom": 91, "magnetic_order": "ferromagnetic", "kind_of_order_is_decided_in_this_method": false}, "notes_on_the_results": {"notes": ["Another cut of this face gives 0.86 J/m², as the mean of its two sides.", "The remaining notes are on the crystal's structure and ground state.", "The magnetic order is undecided, since the lowest states are too close to rank with confidence.", "The crystal's carriers and moments are those of holes in its anions' p bands. A functional without exact exchange spreads such holes too far, and so can a hybrid on the same symmetric structure. A real crystal would probably trap them, on single anions or in bonds between two, and not be a magnetic metal."]}, "run_times": {"this_property": ["The learned potential PET-OMat, first guess at the structure, which DFT may not use (17 atoms): 12 s on 4 vCPUs (AMD EPYC).", "The learned potential PET-OMat, screening and relaxations of candidate slabs, 4 runs: from 48 s (at most 96 atoms, 1 face) to 3.8 min (at most 178 atoms, 3 faces) on 16 vCPUs (AMD EPYC), summing to 8.0 min.", "r²SCAN relaxation in a fixed cell (17 atoms, 81 k-points, spin-polarised, cell with vacuum, 4 steps): 12 s on 16 vCPUs (AMD EPYC).", "r²SCAN single point, 6 runs (spin-polarised): from 23 s (17 atoms, 169 k-points, cell with vacuum) to 9.5 min (51 atoms, 52 k-points, cell with vacuum) on 16 vCPUs (AMD EPYC), summing to 26 min.", "r²SCAN single point, 2 runs (17 atoms, spin-polarised): 84 s (845 k-points) and 2.5 min (832 k-points) on 16 vCPUs.", "r²SCAN relaxation in a fixed cell, 4 runs (51 atoms, 27 k-points, spin-polarised, cell with vacuum): from 4.5 min (6 steps) to 7.3 min (8 steps) on 16 vCPUs (AMD EPYC), summing to 24 min.", "Together these used 17 vCPU-hours.", "These runs were for 5 cuts of its faces together."]}}